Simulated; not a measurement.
{"formula": "LiSr2Al(CN2)4", "space_group": "C2/c", "property": "surface energy and band edges", "of": {"face": "(1 1 0)", "termination": "N, with LiSrC at 0.43 Å beneath it as cut"}, "method": {"name": "r²SCAN on a slab, with HSE06 for the band edges that are marked so", "program": "dft", "known_error": "In our tests on ten faces, ionisation energies were on average 0.4 eV off in HSE06 and 0.8 in r²SCAN, and up to 1.1 and 1.7 too low (MgO), and seven faces' affinities 0.3 and 0.4 eV off on average, and up to 0.9 and 1.2; the surface energy is untested."}, "notes": ["The band edges are the crystal's own, and leave out the face's states in the gap.", "The cut breaks 7.9 Sr–N (2.53 to 2.72 Å) and 2.6 Li–N (2.25 Å) bonds per nm², besides 2.6 Sr–N (3.23 Å) contacts, for the two new faces together.", "The slab is bare and stoichiometric. A learned potential (PET-OMat) chose its cut and starting positions, from which r²SCAN relaxed it, with its middle held. A reconstruction may have been missed.", "The remaining notes are on the crystal's structure and ground state.", "The gap in r²SCAN is typically 20 to 30% too narrow, by our tests."], "caution": "Some of these results are doubtful; see the notes after them.", "values": {"surface_energy_J_per_m2": 0.45, "ionisation_energy_eV": 5.1, "electron_affinity_eV": 1.1, "ionisation_energy_hse06_eV": 5.63, "electron_affinity_hse06_eV": 0.79, "gap_at_face_eV": 3.89, "empty_surface_states_below_conduction_bottom_eV": 0.11, "tensile_surface_stress_averaged_over_directions_N_per_m": 0.1, "outer_atoms_move_out_from_slab_middle_A": {"N": -0.07}}, "structure": {"cell": {"a": 7.242, "b": 19.869, "c": 7.246, "beta": 119.51}, "sites": [["Li", "4e", 0, 0.1315, 0.25], ["Sr", "4e", 0, 0.6262, 0.25], ["Sr", "4e", 0, 0.8745, 0.25], ["Al", "4e", 0, 0.3669, 0.25], ["C", "8f", 0.1253, 0.2511, 0.1241], ["C", "8f", 0.233, 0.4774, 0.4813], ["N", "8f", 0.1203, 0.3136, 0.1287], ["N", "8f", 0.134, 0.1907, 0.1157], ["N", "8f", 0.219, 0.4145, 0.4678], ["N", "8f", 0.2514, 0.4626, -0.0009]], "relaxed_in": "r²SCAN", "starting_structure": "a calculated one from the Materials Cloud three-dimensional crystals database, as copied in the data set Massive Atomic Diversity", "slab": {"atoms": 96, "thickness_A": 18.0, "surface_cell": {"a": 7.25, "b": 10.57, "gamma": 99.7}}}, "ground_state": {"method": "r²SCAN", "program": "dft", "energy_above_hull_meV_per_atom": 7, "magnetic_order": "none"}, "notes_on_the_results": {"notes": ["The lowest of the face's empty states lies only 1.21 eV under the vacuum level, and so may reach well outside the face."]}, "run_times": {"this_property": ["The learned potential PET-OMat, first guess at the structure, which DFT may not use (32 atoms): 9 s on 4 vCPUs (AMD EPYC).", "The learned potential PET-OMat, screening and relaxations of candidate slabs, 4 runs: from 4.8 min (at most 128 atoms, 1 face) to 31 min (at most 128 atoms, 14 faces) on 16 vCPUs (AMD EPYC), summing to 49 min.", "r²SCAN relaxation in a fixed cell, 8 runs (6 k-points, cell with vacuum): from 18 s (64 atoms, 6 steps) to 2.1 min (96 atoms, 7 steps) on 16 vCPUs, summing to 8.8 min.", "r²SCAN single point, 12 runs (cell with vacuum): from 11 s (64 atoms, 6 k-points) to 83 s (96 atoms, 6 k-points) on 16 vCPUs, summing to 6.0 min.", "r²SCAN single point, 3 runs (32 atoms): from 22 s to 40 s (both of those: 24 k-points) on 4 vCPUs (Intel Xeon), summing to 1.7 min.", "r²SCAN single point with band energies, 4 runs (96 atoms, 6 k-points, bands at 17 k-points, cell with vacuum): 85 s to 2.0 min each on 16 vCPUs (Intel Xeon), summing to 6.8 min.", "r²SCAN single point with band energies, 2 runs (32 atoms, bands at 1 k-point): 24 s (12 k-points) and 32 s (3×3×3 k-mesh) on 4 vCPUs (Intel Xeon).", "HSE06 single point with band energies (32 atoms, 12 k-points, bands at 1 k-point): 27 s on 16 vCPUs (Intel Xeon).", "HSE06 single point, 4 runs (64 atoms, 4 k-points, cell with vacuum): 31 s to 2.6 min each on 16 vCPUs, summing to 7.0 min.", "Together these used 21 vCPU-hours.", "These runs were for 4 cuts of its faces together."]}}